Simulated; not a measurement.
{"formula": "AgCuHgGeS4", "space_group": "I-4", "property": "doping limits", "method": {"name": "r²SCAN supercells of the charged native defects, at one k-point, corrected for their size, and set against HSE06's band edges", "program": "VASP 6.6.1, with our DFT code for the band edges and the permittivity, and pydefect 0.10.1 for the correction", "known_error": "Where two crystals' limits differed by 0.75 eV or more, the one with the lower value had reached the higher measured carrier density in 26 of 26 p-type pairs, mostly against three oxides, and 36 of 47 n-type ones, and in wide gaps the limits can be too hopeful by 0.7 eV or more."}, "notes": ["A limit is the Fermi level at which the first of these native defects costs nothing, and says nothing of whether a dopant dissolves or is shallow.", "The remaining notes are on the crystal's structure and ground state.", "r²SCAN puts Cu's and Ag's filled d levels too high, so such a compound's gap is typically 0.6 to 1.1 eV too narrow, and can close."], "caution": "Some of these results are doubtful; see the notes after them.", "structure": {"cell": {"a": 5.632, "c": 10.804}, "sites": [["Ag", "2a", 0, 0, 0], ["Cu", "2b", 0, 0, 0.5], ["Hg", "2c", 0, 0.5, 0.25], ["Ge", "2d", 0, 0.5, 0.75], ["S", "8g", 0.2051, 0.2579, 0.6237]], "relaxed_in": "r²SCAN", "starting_structure": "a calculated one from the Open Quantum Materials Database"}, "values": {"host_band_gap_eV": 1.04, "p_type_limit_above_valence_band_eV": 0.54, "n_type_limit_below_conduction_band_eV": 0.13, "growth_for_these_limits": "the best for each doping", "are_only_lower_bounds": true}, "ground_state": {"method": "r²SCAN", "program": "our DFT code", "energy_above_hull_meV_per_atom": 6, "magnetic_order": "none"}, "notes_on_the_results": {"notes": ["The limits are from vacancies of Ag, Cu, Hg, Ge and S; interstitial Ag, Cu, Hg, Ge and S; the antisites S on Ag, S on Cu, S on Hg, S on Ge, Ag on S, Cu on S, Hg on S, Hg on Ag, Hg on Cu, Ge on Ag, Ge on Cu, Ge on Hg, Ag on Hg, Cu on Hg, Cu on Ge, Hg on Ge and Ge on S. Net charges are in brackets, with any spin. With its electrons paired, each is taken at its usual charges, or, if it has none, at growing charges of both signs, up to one that is too great for it, and beyond 4 only as far as its ions' full charges lead. Unpaired electrons are tried where one of those states has a level for them. A listed state needn't be the defect's stable one anywhere in the gap, and at a high charge may include carriers that the host traps beside it. The supercell has 48 atoms, and its images lie 10.4 Å apart. There, at one mean-value k-point, away from Γ, VASP relaxed 88 defect structures with PBEsol, and then, with r²SCAN, each defect's best at each charge that it held. A relaxation stops, often at its first step in the second functional, once it is predicted to gain under 4 meV more in the first or 8 meV in the second, and that gain is counted. One that runs out of steps may have up to 50 meV left. The size correction (after Kumagai and Oba) uses a static permittivity of 11.8 to 16.1 by axis, from our DFT code's perturbation theory with r²SCAN. That functional gives this crystal a direct gap of only 0.28 eV, so the permittivity is a rough one, from a coarse k-mesh that avoids the points of high symmetry.", "Aligned by the mean electrostatic potential, HSE06's valence-band top lies 0.58 eV below r²SCAN's, and its conduction-band bottom 0.17 eV above r²SCAN's, whose gap is 0.28 eV with the supercell's settings. These values leave out spin–orbit coupling, which narrows the ground state's gap by 0.03 eV. The chemical potentials are bounded by the crystal's competing phases, calculated in our DFT code with r²SCAN at 0 K. Any lower form of its own formula is ignored. These energies put the crystal 6 meV per atom above its competing phases of other formulas, which is within the functional's error, so it is taken as level with them, which narrows the chemical potentials' range or fixes them.", "p-type limit: 0.54 eV, counted from the valence-band top into the gap. With the Fermi level there, Hg on Ag (+) costs nothing. This is with chemical potentials, counted from the elements at 0 K, of −0.12 eV for Ag, −0.44 eV for Cu, −0.02 eV for Hg, −0.29 eV for Ge and −0.46 eV for S, in equilibrium with solid Ag₂HgGeS₄ from the Materials Project, solid Cu₂HgGeS₄ from the Materials Project, solid GeS₂ from the Materials Project, solid HgS from the Materials Project and solid Cu₅Ge₂S₇ (structure by analogy). The limit depends on how stable solid Cu₅Ge₂S₇ really is, for which only a predicted structure was used.", "In that growth, with the Fermi level at the valence-band top, the formation energies, in the order in which the donors would pin it, are −0.54 eV for Hg on Ag (+), −0.36 eV for Hg on Cu (+), −0.44 eV for Ge on Cu (3+), −0.13 eV for Ge on Ag (3+), −0.04 eV for Hg on S (2+), 0.05 eV for Ge on Hg (2+), 0.24 eV for Ge on Ag (2+, spin 1/2), 0.27 eV for Ge on Cu (2+, spin 1/2), 0.27 eV for interstitial Hg (2+), 1.17 eV for interstitial Ge (4+), 1.27 eV for interstitial Ge (3+, spin 1/2), 0.43 eV for Ge on Hg (+, spin 1/2), 0.88 eV for interstitial Ge (2+), 0.51 eV for interstitial Cu (+), 0.63 eV for Hg on S (+, spin 1/2), 0.64 eV for Ge on Ag (+), 0.71 eV for interstitial Ag (+), 0.81 eV for Ge on Cu (+), 0.83 eV for Ag on S (+), 1.75 eV for the S vacancy (2+), 1.22 eV for Cu on S (+), 1.47 eV for the S vacancy (+, spin 1/2), 1.73 eV for S on Cu (+), 1.99 eV for S on Ag (+) and 2.88 eV for S on Ge (+, spin 1/2). Where a defect costs more at a greater charge, by these energies it never takes that charge with the Fermi level in the gap. Hg on Ag (+) has 4 S at 2.58 Å, where Ag had 4 S at 2.53 Å.", "n-type limit: 0.13 eV, counted from the conduction-band bottom into the gap. With the Fermi level there, Ag on Hg (−) costs nothing. By HSE06's edges that is too near the edge to tell whether n-type doping is hindered. This is with chemical potentials, counted from the elements at 0 K, of −0.11 eV for Ag, −0.43 eV for Cu, 0.00 eV for Hg, −0.25 eV for Ge and −0.48 eV for S, in equilibrium with elemental Hg, solid Ag₂HgGeS₄ from the Materials Project, solid Cu₂HgGeS₄ from the Materials Project, solid GeS₂ from the Materials Project and solid HgS from the Materials Project.", "In that growth, with the Fermi level at the conduction-band bottom, the formation energies, in the order in which the acceptors would pin it, are −0.13 eV for Ag on Hg (−), −0.07 eV for the Cu vacancy (−), −0.03 eV for the Ag vacancy (−), 0.10 eV for Cu on Hg (−), 0.42 eV for the Hg vacancy (2−), 1.25 eV for Hg on Ge (2−), 1.91 eV for Cu on Ge (3−), 1.34 eV for Cu on Ge (2−, spin 1/2), 1.35 eV for the S vacancy (2−), 3.70 eV for the Ge vacancy (4−), 3.10 eV for the Ge vacancy (3−, spin 1/2), 3.15 eV for Cu on S (3−), 1.08 eV for the S vacancy (−, spin 1/2), 3.38 eV for Ag on S (3−), 2.32 eV for Hg on S (2−), 2.37 eV for Ge on S (2−), 1.21 eV for the Hg vacancy (−, spin 1/2), 2.69 eV for Cu on S (2−, spin 1/2), 2.83 eV for Ag on S (2−, spin 1/2), 3.26 eV for interstitial S (2−), 1.78 eV for Ge on S (−, spin 1/2), 1.82 eV for Hg on Ge (−, spin 1/2), 1.88 eV for Ag on S (−), 1.98 eV for Cu on S (−), 1.98 eV for Hg on S (−, spin 1/2) and 2.93 eV for interstitial S (−, spin 1/2). Where a defect costs more at a greater charge, by these energies it never takes that charge with the Fermi level in the gap. Ag on Hg (−) has 4 S at 2.55 Å, where Hg had 4 S at 2.59 Å.", "S on Ag (3+), S on Ag (2+), S on Cu (3+), S on Cu (2+), S on Hg (4+), S on Hg (2+), S on Hg (3+), S on Hg (+), S on Ge (2+), Ag on S (3+), Ag on S (2+), Cu on S (3+), Cu on S (2+), Hg on S (4+) and Hg on S (3+) are left out, since each doesn't hold that charge here, and takes electrons from the valence band or from distant atoms. Hg on S (4−) and Hg on S (3−) are left out, since each doesn't hold that charge here, and gives electrons to the conduction band or to distant atoms. Whether a defect holds a charge was tested only in PBEsol or r²SCAN, so a state that is left out might be held with the Fermi level between r²SCAN's band edge and HSE06's. Both limits lie beyond r²SCAN's own band edges, so such a state could pin the Fermi level sooner. Ag on Cu and Cu on Ag weren't calculated, being neutral at the ions' usual charges. But such an added ion may take another charge, so a limit may be too hopeful. A hole or an electron in a wide orbital that is made of a band's own states is taken to move with that band's edge from r²SCAN to HSE06. The formation energies above include that change, which is 1.17 eV for the S vacancy (2+), 0.58 eV for the S vacancy (+, spin 1/2), 0.58 eV for the Hg vacancy (−, spin 1/2) and 0.58 eV for Hg on Ge (−, spin 1/2)."]}, "run_times": {"this_property": ["Our DFT code, r²SCAN single point (8 atoms, 4×4×4 k-mesh): 8 s on 4 vCPUs (Intel Xeon Platinum 8488C).", "Our DFT code, HSE06 single point with band energies (8 atoms, 5×5×5 k-mesh, bands at 1 k-point): 70 s on 16 vCPUs (AMD EPYC).", "Our DFT code, r²SCAN single point with band energies (8 atoms, 5×5×5 k-mesh, bands at 4 k-points): 10 s on 4 vCPUs (AMD EPYC).", "Our DFT code, r²SCAN DFPT permittivity and Born charges with their ground state (8 atoms, 4×4×4 k-mesh): 6.6 min on 4 vCPUs (AMD EPYC).", "Our DFT code, r²SCAN DFPT Γ-point phonons with their ground state (8 atoms, 4×4×4 k-mesh): 6.0 min on 16 vCPUs (AMD EPYC).", "pydefect, finite-size charge corrections, 139 runs: 1 to 4 s each on 4 vCPUs, summing to 4.8 min.", "Its runs, timed or not, include those on the perfect crystal, and any on an element, but not those behind its hull of competing phases."]}}